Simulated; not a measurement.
{"formula": "RbKRh2O4", "space_group": "P-6m2", "property": "spin–orbit splittings at the band edges", "method": {"name": "r²SCAN with spin–orbit coupling", "program": "dft", "known_error": "In our tests on 11 semiconductors with no atom heavier than tellurium, r²SCAN's split-off energies were typically 5% under the measured ones (in Carrier and Wei, arXiv:cond-mat/0403409), while its gaps are usually too narrow, and its spin splittings have had only one test against measurement (Sakano et al., arXiv:1205.3005)."}, "notes": ["The bands, and so the gap, were made self-consistent with spin–orbit coupling, with no atom moved.", "Coordinates of k are in the reciprocal axes of the conventional cell.", "The remaining notes are on the crystal's structure and ground state.", "In our tests on compounds of Rh, Ir, Pd, Pt or Au with oxygen or a halogen, the gap in r²SCAN was typically 30 to 50% narrower than HSE06's, which may itself be too wide."], "values": {"r²SCAN_gap_without_the_coupling_eV": 1.72, "r²SCAN_gap_with_the_coupling_eV": 1.73, "valence_top_at": "near k = (0.1, 0.01, 0)", "conduction_bottom_at": "near k = (0.3, 0, 0)", "valence_spin_splitting_meV": 0, "conduction_spin_splitting_meV": 0}, "structure": {"cell": {"a": 3.214, "c": 11.641}, "sites": [["Rb", "1a", 0, 0, 0], ["K", "1d", "1/3", "2/3", 0.5], ["Rh", "2i", "2/3", "1/3", 0.2566], ["O", "2g", 0, 0, 0.3389], ["O", "2h", "1/3", "2/3", 0.1748]], "relaxed_in": "r²SCAN", "starting_structure": "a calculated one from the Open Quantum Materials Database"}, "ground_state": {"method": "r²SCAN", "program": "dft", "energy_above_hull_meV_per_atom": 4, "magnetic_order": "none"}, "notes_on_the_results": {"notes": ["Without the coupling, neither edge is a threefold level that lies clear of the other bands, so no split-off energy is given.", "Spins at the valence edge: the band's two branches lie within 1 meV of each other. The edge is a valley away from the k-points at which time reversal makes them meet, so it has no linear coefficient.", "Spins at the conduction edge: the band's two branches lie within 1 meV of each other. The edge is a valley away from the k-points at which time reversal makes them meet, so it has no linear coefficient."]}, "run_times": {"this_property": ["r²SCAN+SOC single point with band energies (8 atoms, 98 k-points, with a search for the band edges over many further k-points): 14 s on 16 vCPUs (Intel Xeon)."]}}